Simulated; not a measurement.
{"series": "Ions by the loss of F from TiF₃₋ₙClₙ, in the gas", "what_changes": "the number of F ligands that Cl replaces, n", "about": "These values are gathered from the members' own records, and the series may have further members that aren't given here. A pair of members is compared in the methods that have both. The methods disagree on it if two put it in opposite orders, each by more than any stated margin, and it's otherwise too close to tell if one is within that margin. Signs are counted likewise. A percentage is null where the mean size is within the margin. Agreement between methods doesn't show that they're right.", "quantities": [{"quantity": "the threshold at 0 K of dissociative attachment, with the electron on what is lost, in eV", "methods_and_checks": ["A threshold is the least energy that an electron has to bring for the parts at rest, with no barrier or resonance calculated, and a negative one means that the step gives out energy. Single points in PySCF, in a triple-zeta basis with diffuse functions (quadruple zeta for CCSD(T)), on ωB97X-D3(BJ) structures, with a shared spin–orbit shift and, unless the value is vertical, zero-point energy. A member may never have been made. Each ion has the lowest form that any start reached. Other isomers weren't searched for, and may lie lower. Thresholds of attachment aren't checked against measurements."], "members": [{"member": "e⁻ + TiF3 → TiF2 + F⁻", "ωB97M-V": 2.95, "PBE0-D3(BJ)": 2.99, "r²SCAN-D4": 3.17, "B2GP-PLYP-D3(BJ)": 2.96, "CCSD(T)": 3.13}, {"member": "e⁻ + TiF2Cl → TiFCl + F⁻", "ωB97M-V": 2.84, "PBE0-D3(BJ)": 2.9, "r²SCAN-D4": 3.1, "B2GP-PLYP-D3(BJ)": 2.86, "CCSD(T)": 3.04}, {"member": "e⁻ + TiFCl2 → TiCl2 + F⁻", "ωB97M-V": 2.64, "PBE0-D3(BJ)": 2.73, "r²SCAN-D4": 2.97, "B2GP-PLYP-D3(BJ)": 2.67, "CCSD(T)": 2.84}], "agreement": {"margin": 0.05, "all methods": {"on_each_member's_sign": {"agree": 3, "disagree": 0}, "on_each_pair's_order": {"agree": 3, "disagree": 0}}, "PBE0-D3(BJ) against ωB97M-V": {"on_each_member's_sign": {"agree": 3, "disagree": 0}, "on_each_pair's_order": {"agree": 3, "disagree": 0}, "mean_difference": 0.0633, "mean_absolute_difference_as_percent_of_the_mean_size": 2.3, "mean_absolute_difference_in_changes_between_members_as_percent_of_their_mean_size": 16.1}, "r²SCAN-D4 against ωB97M-V": {"on_each_member's_sign": {"agree": 3, "disagree": 0}, "on_each_pair's_order": {"agree": 3, "disagree": 0}, "mean_difference": 0.27, "mean_absolute_difference_as_percent_of_the_mean_size": 9.6, "mean_absolute_difference_in_changes_between_members_as_percent_of_their_mean_size": 35.5}, "B2GP-PLYP-D3(BJ) against ωB97M-V": {"on_each_member's_sign": {"agree": 3, "disagree": 0}, "on_each_pair's_order": {"agree": 3, "disagree": 0}, "mean_difference": 0.02, "mean_absolute_difference_as_percent_of_the_mean_size": 0.7, "mean_absolute_difference_in_changes_between_members_as_percent_of_their_mean_size": 6.5}, "CCSD(T) against ωB97M-V": {"on_each_member's_sign": {"agree": 3, "disagree": 0}, "on_each_pair's_order": {"agree": 3, "disagree": 0}, "mean_difference": 0.193, "mean_absolute_difference_as_percent_of_the_mean_size": 6.9, "mean_absolute_difference_in_changes_between_members_as_percent_of_their_mean_size": 6.5}}}, {"quantity": "the threshold at 0 K of dissociative ionisation, in eV", "methods_and_checks": ["A threshold is the least energy that an electron has to bring for the parts at rest, with no barrier or resonance calculated, and a negative one means that the step gives out energy. Single points in PySCF, in a triple-zeta basis with diffuse functions (quadruple zeta for CCSD(T)), on ωB97X-D3(BJ) structures, with a shared spin–orbit shift and, unless the value is vertical, zero-point energy. A member may never have been made. Each ion has the lowest form that any start reached. Other isomers weren't searched for, and may lie lower. The check that follows covers only the members that are marked as within it. On 16 measured thresholds of dissociative ionisation (of halomethanes, three hydrides and three carbonyls), ωB97M-V is off by a mean of 0.25 eV (2.1%), which passes the limit of 3% that was set beforehand, as do its trends."], "members": [{"member": "e⁻ + TiF3 → TiF2⁺ + F + 2 e⁻", "ωB97M-V": 14.13, "PBE0-D3(BJ)": 14.1, "r²SCAN-D4": 14.33, "B2GP-PLYP-D3(BJ)": 14.2, "CCSD(T)": 14.35}, {"member": "e⁻ + TiF2Cl → TiFCl⁺ + F + 2 e⁻", "note": "In PBE0-D3(BJ) and r²SCAN-D4, TiFCl⁺ slid away from the electronic state that it started in.", "ωB97M-V": 14.15, "PBE0-D3(BJ)": 14.07, "r²SCAN-D4": 14.27, "B2GP-PLYP-D3(BJ)": 14.2, "CCSD(T)": 14.36}], "agreement": {"margin": 0.05, "all methods": {"on_each_member's_sign": {"agree": 2, "disagree": 0}, "on_each_pair's_order": {"agree": 0, "disagree": 0, "too_close_to_tell": 1}}, "PBE0-D3(BJ) against ωB97M-V": {"on_each_member's_sign": {"agree": 2, "disagree": 0}, "on_each_pair's_order": {"agree": 0, "disagree": 0, "too_close_to_tell": 1}, "mean_difference": -0.055, "mean_absolute_difference_as_percent_of_the_mean_size": 0.4, "mean_absolute_difference_in_changes_between_members_as_percent_of_their_mean_size": null}, "r²SCAN-D4 against ωB97M-V": {"on_each_member's_sign": {"agree": 2, "disagree": 0}, "on_each_pair's_order": {"agree": 0, "disagree": 0, "too_close_to_tell": 1}, "mean_difference": 0.16, "mean_absolute_difference_as_percent_of_the_mean_size": 1.1, "mean_absolute_difference_in_changes_between_members_as_percent_of_their_mean_size": null}, "B2GP-PLYP-D3(BJ) against ωB97M-V": {"on_each_member's_sign": {"agree": 2, "disagree": 0}, "on_each_pair's_order": {"agree": 0, "disagree": 0, "too_close_to_tell": 1}, "mean_difference": 0.06, "mean_absolute_difference_as_percent_of_the_mean_size": 0.4, "mean_absolute_difference_in_changes_between_members_as_percent_of_their_mean_size": null}, "CCSD(T) against ωB97M-V": {"on_each_member's_sign": {"agree": 2, "disagree": 0}, "on_each_pair's_order": {"agree": 0, "disagree": 0, "too_close_to_tell": 1}, "mean_difference": 0.215, "mean_absolute_difference_as_percent_of_the_mean_size": 1.5, "mean_absolute_difference_in_changes_between_members_as_percent_of_their_mean_size": null}}}, {"quantity": "the threshold at 0 K of dissociative attachment, with the electron on what remains, in eV", "methods_and_checks": ["A threshold is the least energy that an electron has to bring for the parts at rest, with no barrier or resonance calculated, and a negative one means that the step gives out energy. Single points in PySCF, in a triple-zeta basis with diffuse functions (quadruple zeta for CCSD(T)), on ωB97X-D3(BJ) structures, with a shared spin–orbit shift and, unless the value is vertical, zero-point energy. A member may never have been made. Each ion has the lowest form that any start reached. Other isomers weren't searched for, and may lie lower. Thresholds of attachment aren't checked against measurements."], "members": [{"member": "e⁻ + TiF3 → TiF2⁻ + F", "ωB97M-V": 5.22, "PBE0-D3(BJ)": 5.37, "r²SCAN-D4": 5.62, "B2GP-PLYP-D3(BJ)": 5.32, "CCSD(T)": 5.37}, {"member": "e⁻ + TiF2Cl → TiFCl⁻ + F", "note": "The methods disagree on the spin of TiFCl⁻: the quartet is lower in PBE0-D3(BJ) and r²SCAN-D4, by up to 0.04 eV. The relaxed TiFCl⁻ is taken as the doublet in every method. In the reference determinant of B2GP-PLYP-D3(BJ), TiFCl⁻ is a mixture of spins (⟨S²⟩ is 0.93, against 0.75 for a pure doublet), which makes B2GP-PLYP-D3(BJ) less sure.", "ωB97M-V": 4.94, "PBE0-D3(BJ)": 5.11, "r²SCAN-D4": 5.38, "B2GP-PLYP-D3(BJ)": 5.14, "CCSD(T)": 5.15}], "agreement": {"margin": 0.05, "all methods": {"on_each_member's_sign": {"agree": 2, "disagree": 0}, "on_each_pair's_order": {"agree": 1, "disagree": 0}}, "PBE0-D3(BJ) against ωB97M-V": {"on_each_member's_sign": {"agree": 2, "disagree": 0}, "on_each_pair's_order": {"agree": 1, "disagree": 0}, "mean_difference": 0.16, "mean_absolute_difference_as_percent_of_the_mean_size": 3.1, "mean_absolute_difference_in_changes_between_members_as_percent_of_their_mean_size": 7.1}, "r²SCAN-D4 against ωB97M-V": {"on_each_member's_sign": {"agree": 2, "disagree": 0}, "on_each_pair's_order": {"agree": 1, "disagree": 0}, "mean_difference": 0.42, "mean_absolute_difference_as_percent_of_the_mean_size": 8.3, "mean_absolute_difference_in_changes_between_members_as_percent_of_their_mean_size": 14.3}, "B2GP-PLYP-D3(BJ) against ωB97M-V": {"on_each_member's_sign": {"agree": 2, "disagree": 0}, "on_each_pair's_order": {"agree": 1, "disagree": 0}, "mean_difference": 0.15, "mean_absolute_difference_as_percent_of_the_mean_size": 3.0, "mean_absolute_difference_in_changes_between_members_as_percent_of_their_mean_size": 35.7}, "CCSD(T) against ωB97M-V": {"on_each_member's_sign": {"agree": 2, "disagree": 0}, "on_each_pair's_order": {"agree": 1, "disagree": 0}, "mean_difference": 0.18, "mean_absolute_difference_as_percent_of_the_mean_size": 3.5, "mean_absolute_difference_in_changes_between_members_as_percent_of_their_mean_size": 21.4}}}]}